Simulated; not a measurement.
{"formula": "Sr6RhN", "space_group": "C2/m", "property": "plasma frequency and Fermi velocity", "method": {"name": "r²SCAN+rVV10", "program": "The DFT code and BoltzTraP2 26.3.1", "known_error": "In our tests on 28 metals, its plasma frequencies missed the measured ones by 13% in the median and were mostly too high, most of all in the magnets Fe and FeSn, at 1.7 and 2.6 times the measured."}, "notes": ["BoltzTraP2 interpolated the bands from 595 irreducible k-points. The sums over the Fermi surface are at 300 K, without spin–orbit coupling. The plasma frequency is Drude's, unscreened. All electrons are taken to have one mean free path λ, which isn't calculated. Correlations that make electrons heavier are left out.", "These are the figures of the magnetic order that is given, and can change much with that order.", "The remaining notes are on the crystal's structure and ground state.", "r²SCAN+rVV10 can give a metal moments that are too large, or that the real one lacks, and can choose the wrong order."], "caution": "The crystal's structure or ground state is in some doubt; see the notes after the results.", "structure": {"cell": {"a": 7.125, "b": 12.613, "c": 6.983, "beta": 108.01}, "sites": [["Sr", "4i", 0.2582, 0, 0.7209], ["Sr", "8j", 0.2201, 0.3554, 0.7412], ["Rh", "2a", 0, 0, 0], ["N", "2d", 0, 0.5, 0.5]], "relaxed_in": "r²SCAN+rVV10", "starting_structure": "a calculated one from the Alexandria database"}, "values": {"plasma_frequency_eV": 2.12, "rms_fermi_velocity_1e5_m_per_s": 3.54, "resistivity_times_mean_free_path_1e-16_ohm_m2": 42.1, "lowest_plasma_frequency_eV": 1.78, "highest_plasma_frequency_eV": 2.39, "resistivity_times_mean_free_path_along_best_axis_1e-16_ohm_m2": 33.8, "resistivity_times_mean_free_path_along_worst_axis_1e-16_ohm_m2": 57.4, "spin_polarisation_of_current_percent": -18}, "ground_state": {"method": "r²SCAN+rVV10", "program": "dft", "energy_above_hull_meV_per_atom": 71, "magnetic_order": "ferromagnetic", "kind_of_order_is_decided_in_this_method": false}, "notes_on_the_results": {"notes": ["The plasma frequency is 2.39 eV at 7° from a, 2.16 at 7° from the normal to the ab plane and 1.78 along b, with a root mean square of 2.12.", "The resistivity times λ is 33.8 × 10⁻¹⁶ Ω m² at 4° from a, 41.4 at 4° from the normal to the ab plane and 57.4 along b, with a harmonic mean of 42.1.", "The mean plasma frequency is 1.36 eV for the majority spin and 1.63 eV for the minority spin, which add in squares. In these sums the two spins have 0.28 and 0.24 states per eV and atom, with root-mean-square velocities of 3.08 and 4.01 × 10⁵ m/s. With one relaxation time, the current's spin polarisation is 18%, in favour of the minority spin.", "The remaining notes are on the crystal's structure and ground state.", "The magnetic order is undecided, since no order with opposed spins was tried."]}, "run_times": {"this_property": ["r²SCAN+rVV10 single point with band energies, 5 runs (8 atoms, 288 k-points, spin-polarised): from 43 s (bands at 88 k-points) to 66 s (bands at 320 k-points) on 16 vCPUs (AMD EPYC), summing to 4.7 min.", "BoltzTraP2, band interpolation and Boltzmann transport, 3 runs (8 atoms, 10 bands): from 3 s (230 irreducible k-points) to 5 s (595 irreducible k-points) on 4 vCPUs (AMD EPYC), summing to 12 s.", "Together these used 76 vCPU-minutes."]}}